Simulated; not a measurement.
{"formula": "Mo2B", "space_group": "I4/mcm", "property": "Bader charges", "method": {"name": "r²SCAN, with Bader's analysis of the density", "program": "our DFT code", "known_error": "In our tests on over 100 crystals, our DFT code's and VASP's mean charges of an element differed by 0.01 e in the median, and by about 0.3 e at most, in perchlorates, where our DFT code's match a calculation with all the electrons."}, "notes": ["A Bader charge is not an oxidation state: in a salt it's usually smaller, and in an alloy it also counts how the atoms share the space.", "Our own script averages the atoms' charges, and gives any maximum of the density on a bond between two like atoms of a non-metal or metalloid to those atoms.", "Electrons between the atoms, as in an electride, count as an atom's unless the density has a maximum there."], "caution": "The crystal's structure or ground state is in some doubt; see the notes after the results.", "values": {"mean_charges_e": {"Mo": 0.5, "B": -1.01}, "mean_basin_volumes_Å3": {"Mo": 13.5, "B": 9.3}}, "structure": {"cell": {"a": 5.539, "c": 4.748}, "sites": [["Mo", "8h", 0.1695, 0.6695, 0], ["B", "4a", 0, 0, 0.25]], "relaxed_in": "r²SCAN", "starting_structure": "a measured one from the Crystallography Open Database"}, "ground_state": {"method": "r²SCAN", "program": "our DFT code", "energy_above_hull_meV_per_atom": 24, "magnetic_order": "none"}, "notes_on_the_results": {"notes": ["The remaining notes are on the crystal's structure and ground state.", "Learned potentials relaxed some other structures of this formula and put them higher, and DFT didn't calculate them, so one may still be lower."]}, "run_times": {"this_property": ["Our DFT code, r²SCAN single point with Bader charges (6 atoms, 11×11×11 k-mesh): 13 s on 4 vCPUs (AMD EPYC)."]}}